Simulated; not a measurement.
{"material": "Nb2AlC", "space_group": "P6_3/mmc (194)", "method": "Plane-wave PAW DFT in our DFT code, on a perfect, fully ordered crystal, which may really be disordered, or stable only at another pressure or temperature. The main method, r²SCAN, relaxed it at 0 K within its space group, and searched its primitive cell for a lower electronic or magnetic state. Its Fermi surface is in r²SCAN, PBEsol, LAK (the meta-GGA of Lebeda, Aschebrock and Kümmel), HSE06 and r²SCAN with spin–orbit coupling, all from that structure and any moments, with no further search. Spin–orbit coupling is left out unless it's named. The interpolated bands were cut into sheets at a row of energies, for a thermal mean at 295 K, and Chambers's formula was summed over the electrons' semiclassical orbits on them, without magnetic breakdown. Except in any section on phonons, the scattering isn't calculated. Every state is assumed to have either the same mean free path λ or the same relaxation time, whose size then cancels from the weak-field Hall coefficient.", "definitions": "The Hall tensor R is that of E = (R B) × J, and is negative for electrons. Its mean is a third of its trace. The Hall density is 1/|eR|, from that mean, and counts the carriers only for a single round pocket. ρλ is the resistivity times an equal path, and its mean is that of the mean conductivity. The Hall mobility is the size of the mean R over the mean resistivity, so in an anisotropic metal it mixes directions. It's left out where the anisotropy is extreme, or puts it above the mobility for every choice of axes. The ballistic conductance is per area of the named plane. x lies along a, y in the plane of a and b, and z at right angles to both.", "tests": "Our tests, as shares of a Hall tensor's largest component (or of 0.5e-10 m³/C, if that is more), for assumed scattering: in the main method, finer meshes and sheets moved about 4,000 metals' tensors at 0 K by a median 0.3%, about one in 100 by over 10%, and the worst by 56%. Our own sum over the triangles stands in for the orbits where the usual sheets failed, where ρλ differs over tenfold between directions, or where the tensors at 0 and 295 K lie very far apart. In PBEsol, VASP with BoltzTraP2 repeated 131 cells of up to 8 atoms within a median 2.5% for equal paths and 5% for equal times, though a tenth were over about 20% off, and the worst 73%. The finer settings moved the mean transverse magnetoresistance at 100 T nm by a median 0.3% of itself and up to 20%, where it's over 0.001%. HSE06's k-mesh is twice as coarse as the others', and neither it nor the phonons' meshes were tested.", "lab_check": "Our Hall coefficients missed their lab check, which was fixed beforehand for equal paths. In 15 nonmagnetic compounds at room temperature, two of them silicides and none an aluminide, the main method's differed from the measured ones by a median 59%, with one sign wrong, and 5 of 14 elements' signs were wrong too. For equal times the compounds' differed by 57%, with no sign wrong. With the phonons' own scattering they differed by 39%, with no sign wrong, in the 14 that gave a value. Most of the measurements are of films or were read off figures, and three doubtful ones were left out. Other studies of three of our worst misses, which we looked for only afterwards, differ from those used by up to tenfold and lie nearer to ours, so these figures may overstate our errors up to twofold.", "series": ["Crystals in P6_3/mmc with 2 C, 4 Nb and 2 X in the primitive cell: Hall coefficients", "Crystals in P6_3/mmc with 2 Al, 2 C and 4 X in the primitive cell: Hall coefficients"], "doubts": ["Some of these results are doubtful; see the notes after them."], "with_the_phonons'_scattering": {"method": "The linearised Boltzmann equation was solved at 295 K, at each functional's own 0 K lattice and without spin–orbit coupling, with harmonic phonons and their couplings from density-functional perturbation theory. It leaves out thermal expansion, anharmonicity, defects and all other scattering. The mean free path is ρλ over the resistivity, averaged over three axes.", "by_method": {"r²SCAN": {"Hall_coefficient_1e-10_m3_C": {"field along a": -4.01, "field along c": -0.427, "mean": -2.81}, "resistivity_uohm_cm": {"along a": 11.9, "along c": 58.6, "mean": 16.2}, "mean_free_path_nm": 7.96, "Hall_mobility_cm2_V_s": 17.0, "cell_lengths_A": [3.105, 3.105, 13.949]}}, "the_resistivity's_lab_check": "This method missed its lab check. At room temperature the main method differed from the measured phonon-limited resistivities of 10 compounds by a factor of 1.6 on average (7 too low). Studies of one compound can differ by 70%. It differed from 16 less certain values, most of which include defects' resistance, by a factor of 1.9 on average (15 too low)."}, "Hall_coefficient_at_295_K_for_assumed_scattering_1e-10_m3_C": {"r²SCAN": {"equal_mean_free_paths": {"field along a": -3.17, "field along c": -1.3, "mean": -2.55}, "equal_relaxation_times": {"field along a": -4.16, "field along c": -0.363, "mean": -2.89}}, "PBEsol": {"equal_mean_free_paths": {"field along a": -2.23, "field along c": -0.805, "mean": -1.76}, "equal_relaxation_times": {"field along a": -3.91, "field along c": -0.219, "mean": -2.68}}, "LAK": {"equal_mean_free_paths": {"field along a": -3.69, "field along c": -1.34, "mean": -2.9}, "equal_relaxation_times": {"field along a": -4.45, "field along c": -0.396, "mean": -3.1}}, "HSE06": {"equal_mean_free_paths": {"field along a": -3.54, "field along c": -1.2, "mean": -2.76}, "equal_relaxation_times": {"field along a": -4.4, "field along c": -0.293, "mean": -3.03}}, "r²SCAN with spin–orbit coupling": {"equal_mean_free_paths": {"field along a": -3.17, "field along c": -1.31, "mean": -2.55}, "equal_relaxation_times": {"field along a": -4.13, "field along c": -0.34, "mean": -2.87}}}, "its_mean_for_equal_paths": {"sign": "All 5 methods with a value have it negative, though they share that assumption.", "range_across_methods_1e-10_m3_C": 1.14, "as_percent_of_their_mean_size": 46.0}, "from_that_mean": {"r²SCAN": {"sign": "as of electrons", "Hall_density_1e22_per_cm3": 2.45, "Hall_density_per_atom": 0.357, "Hall_mobility_for_each_nm_of_path_cm2_V_s": 1.91}, "PBEsol": {"sign": "as of electrons", "Hall_density_1e22_per_cm3": 3.55, "Hall_density_per_atom": 0.518, "Hall_mobility_for_each_nm_of_path_cm2_V_s": 1.32}, "LAK": {"sign": "as of electrons", "Hall_density_1e22_per_cm3": 2.15, "Hall_density_per_atom": 0.313, "Hall_mobility_for_each_nm_of_path_cm2_V_s": 2.16}, "HSE06": {"sign": "as of electrons", "Hall_density_1e22_per_cm3": 2.26, "Hall_density_per_atom": 0.329, "Hall_mobility_for_each_nm_of_path_cm2_V_s": 2.06}, "r²SCAN with spin–orbit coupling": {"sign": "as of electrons", "Hall_density_1e22_per_cm3": 2.45, "Hall_density_per_atom": 0.356, "Hall_mobility_for_each_nm_of_path_cm2_V_s": 1.91}}, "by_band_in_r²SCAN_for_equal_paths": {"about": "The bands near the Fermi level, upwards in energy, but for those with next to no part. Two that a screw axis sticks together on a face of the zone count as one.", "bands": [{"percent_of_the_conductivity": 100.0, "part_of_the_mean_Hall_coefficient_1e-10_m3_C": -2.52}, {"percent_of_the_conductivity": 0.0, "part_of_the_mean_Hall_coefficient_1e-10_m3_C": -0.029}]}, "magnetoresistance": {"about": "The rise of the resistivity in a field, in % and to no finer than 0.001, for equal paths. It depends only on the field times the path. A mean is over fields and currents along x, y and z. These values have no lab check.", "transverse_mean": {"r²SCAN": {"100 T nm": 0.75, "1000 T nm": 28.0}, "PBEsol": {"100 T nm": 0.8, "1000 T nm": 27.0}, "LAK": {"100 T nm": 0.73, "1000 T nm": 28.0}, "HSE06": {"100 T nm": 0.68, "1000 T nm": 27.0}, "r²SCAN with spin–orbit coupling": {"100 T nm": 1.1, "1000 T nm": 45.0}}, "longitudinal_mean": {"r²SCAN": {"100 T nm": 0.4, "1000 T nm": 11.0}, "PBEsol": {"100 T nm": 0.46, "1000 T nm": 12.0}, "LAK": {"100 T nm": 0.39, "1000 T nm": 11.0}, "HSE06": {"100 T nm": 0.38, "1000 T nm": 11.0}, "r²SCAN with spin–orbit coupling": {"100 T nm": 0.41, "1000 T nm": 11.0}}, "in_r²SCAN_at_100_T_nm": {"field along x": {"current along x": 0.21, "current along y": 0.26, "current along z": 1.4}, "field along y": {"current along x": 0.26, "current along y": 0.21, "current along z": 1.4}, "field along z": {"current along x": 0.55, "current along y": 0.55, "current along z": 0.8}}}, "Fermi_surface": {"r²SCAN": {"rho_lambda_1e-16_ohm_m2": {"along a": 9.93, "along c": 41.9, "mean": 13.3}, "mean_speed_1e5_m_s": 6.11, "ballistic_conductance_1e15_S_m2": {"(0001)": 0.259, "(10-10)": 0.663, "(11-20)": 0.673, "(10-11)": 0.656}}, "PBEsol": {"rho_lambda_1e-16_ohm_m2": {"along a": 9.97, "along c": 38.9, "mean": 13.3}, "mean_speed_1e5_m_s": 5.63, "ballistic_conductance_1e15_S_m2": {"(0001)": 0.275, "(10-10)": 0.665, "(11-20)": 0.67, "(10-11)": 0.657}}, "LAK": {"rho_lambda_1e-16_ohm_m2": {"along a": 10.0, "along c": 43.5, "mean": 13.5}, "mean_speed_1e5_m_s": 6.31, "ballistic_conductance_1e15_S_m2": {"(0001)": 0.251, "(10-10)": 0.656, "(11-20)": 0.667, "(10-11)": 0.648}}, "HSE06": {"rho_lambda_1e-16_ohm_m2": {"along a": 9.96, "along c": 42.9, "mean": 13.4}, "mean_speed_1e5_m_s": 6.95, "ballistic_conductance_1e15_S_m2": {"(0001)": 0.255, "(10-10)": 0.661, "(11-20)": 0.67, "(10-11)": 0.653}}, "r²SCAN with spin–orbit coupling": {"rho_lambda_1e-16_ohm_m2": {"along a": 9.93, "along c": 43.4, "mean": 13.4}, "mean_speed_1e5_m_s": 6.07, "ballistic_conductance_1e15_S_m2": {"(0001)": 0.249, "(10-10)": 0.662, "(11-20)": 0.672, "(10-11)": 0.654}}}, "at_0_K": {"Hall_coefficient_1e-10_m3_C": {"r²SCAN": {"equal_mean_free_paths": {"field along a": -3.73, "field along c": -1.36, "mean": -2.94}, "equal_relaxation_times": {"field along a": -4.21, "field along c": -0.381, "mean": -2.93}}}, "largest_change_of_a_component_with_finer_meshes_and_sheets_in_r²SCAN": {"equal_mean_free_paths": {"1e-10_m3_C": 0.005, "percent_of_the_largest_component": 0.1}, "equal_relaxation_times": {"1e-10_m3_C": 0.002, "percent_of_the_largest_component": 0.0}}}, "copper_calculated_likewise": {"Hall_coefficient_at_295_K_1e-10_m3_C": {"with_the_phonons'_scattering": {"r²SCAN": -0.399, "PBEsol": -0.389, "RPBE": -0.477}, "equal_mean_free_paths": {"r²SCAN": -0.357, "PBEsol": -0.358, "LAK": -0.35, "HSE06": -0.375}, "equal_relaxation_times": {"r²SCAN": -0.452, "PBEsol": -0.453, "LAK": -0.444, "HSE06": -0.472}}, "transverse_magnetoresistance_at_100_T_nm_percent": {"r²SCAN": 0.027, "PBEsol": 0.027, "LAK": 0.027, "HSE06": 0.028}}, "structure_in_r²SCAN": {"conventional_cell": {"lengths_A": [3.1052, 3.1052, 13.949], "angles_deg": [90.0, 90.0, 120.0]}, "primitive_vectors_A": [[3.1052, 0.0, 0.0], [-1.5526, 2.6892, 0.0], [0.0, 0.0, 13.949]], "fractional_sites": [["Al", 0.3333, 0.6667, 0.75], ["Al", 0.6667, 0.3333, 0.25], ["Nb", 0.3333, 0.6667, 0.0894], ["Nb", 0.6667, 0.3333, 0.5894], ["Nb", 0.6667, 0.3333, 0.9106], ["Nb", 0.3333, 0.6667, 0.4106], ["C", 0.0, 0.0, 0.0], ["C", 0.0, 0.0, 0.5]]}, "notes_on_the_results": {"doubts": ["In HSE06 the program warned of a possible lower state, with a gap or unpaired spins, though true metals can get that warning too. None was searched for.", "In r²SCAN its ρλ differs 4.2-fold between directions, so a polycrystal's Hall coefficient can lie far from this mean."]}, "run_times": ["r²SCAN relaxation of the crystal, with a search for lower electronic states, in our DFT code (8 atoms): 81 s on 32 vCPUs (AMD EPYC).", "r²SCAN Fermi sheets at 295 K, with their orbits in a magnetic field, in our DFT code (8 atoms): 106 s on 16 vCPUs (AMD EPYC).", "r²SCAN Fermi sheets at 0 K, with their orbits in a magnetic field, in our DFT code, 2 runs (8 atoms): 29 to 52 s each on 16 vCPUs (Intel Xeon).", "PBEsol Fermi sheets at 295 K, with their orbits in a magnetic field, in our DFT code (8 atoms): 98 s on 16 vCPUs (Intel Xeon).", "LAK Fermi sheets at 295 K, with their orbits in a magnetic field, in our DFT code (8 atoms): 98 s on 16 vCPUs (Intel Xeon).", "HSE06 Fermi sheets at 295 K, with their orbits in a magnetic field, in our DFT code (8 atoms): 62 s on 16 vCPUs (AMD EPYC 9R45).", "r²SCAN with spin–orbit coupling Fermi sheets at 295 K, with their orbits in a magnetic field, in our DFT code (8 atoms): 166 s on 16 vCPUs (Intel Xeon).", "r²SCAN phonons and their Hall coefficient, in our DFT code (8 atoms): 985 s on 32 vCPUs (AMD EPYC 9755)."]}